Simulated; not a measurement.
{"formula": "TiO2", "space_group": "Pnma", "property": "relaxed structure and formation energy", "method": {"name": "r²SCAN", "program": "dft", "known_error": "On oxides and halides in our tests, it missed measured formation enthalpies by 0.07 eV per atom and volumes by 1% on average. Its competing phases and elements may have used any of our builds. Put on one zero, their energies agreed within 0.13 meV per atom in nine of ten, but about one magnetic run in fifty ended in another state."}, "notes": ["A learned potential took the relaxation's first steps, and DFT finished it. No distortion of lower symmetry was looked for, except any that an order of spins or orbitals brings, so the crystal may be unstable against one.", "The hull is built from a list of measured and predicted phases of these elements, in the same method. Most of those were relaxed by a learned potential and then loosely by DFT, which in a few left the potential's cell as it was.", "In our tests the cohesive energies of 22 transition metals missed by 0.4 eV per atom on average, and a compound carries its elements' errors in proportion.", "A label such as O1 counts that element's sites, in the structure's order.", "The formation energy is relative to ω-Ti (lower in r²SCAN than its usual form) and O₂ molecules.", "A real form can lie above another if it is made at high pressure or temperature. DFT can also misrank two forms, as r²SCAN puts rutile above anatase, and hcp Co above bcc.", "The gap in r²SCAN is typically 20 to 30% too narrow, by our tests."], "values": {"formation_energy_eV_per_atom": -3.269, "energy_above_hull_meV_per_atom": 57, "cohesive_energy_eV_per_atom": 6.72, "band_gap_eV": 2.95, "gap_is_direct": false, "least_direct_gap_eV": 3.08, "density_g_per_cm3": 3.9, "volume_Å3_per_atom": 11.33, "magnetic_order": "none", "dimensions_of_bonding": 3, "is_polar": false, "nearest_neighbours_Å": {"Ti–O": 1.87}, "neighbours": {"Ti": "6 O at 1.87 to 2.10 Å [TiO₆ octahedron, uneven bonds, angles 79 to 102°]", "O1": "3 Ti (1 at 1.87 and 2 at 2.02 Å)", "O2": "3 Ti (2 at 1.90 and 1 at 2.10 Å)"}, "shortest_distances_of_other_pairs_Å": {"Ti–Ti": 2.96}, "lowest_mixture_of_other_formulas": [{"formula": "Ti9O17", "space_group": "P-1", "share_of_atoms": 0.963, "formation_energy_eV_per_atom": -3.296, "structure_is_from": "the Materials Project"}, {"formula": "O2", "space_group": "C2/m", "share_of_atoms": 0.037, "formation_energy_eV_per_atom": -0.028, "structure_is_from": "the Materials Project"}], "energy_above_that_mixture_meV_per_atom": -94}, "measured": ["Measured at an unlisted temperature: a = 9.459 Å, b = 2.958 Å and c = 4.902 Å (Akimoto et al., Journal of Solid State Chemistry 113, 27, 1994; COD 1544349). The relaxed volume is 0.9% smaller. In the measured cell, the relaxed fractional coordinates put every atom within 0.11 Å of its measured place.", "Measured on TiO2 (phase not stated): band gap 3.1 eV (298 K).", "Measured on TiO2 (phase not stated): band gap 3.0 eV (298 K).", "Measured on TiO2 (phase not stated): band gap 3.0 eV (bulk).", "Measured on TiO2 (phase not stated): cohesive energy 1913 kJ/mol (enthalpy of atomisation at 298.15 K).", "Measured on TiO2 (phase not stated): cohesive energy 6.62 eV per atom.", "Measured on TiO2 (phase not stated): cohesive energy 1916 kJ/mol (atomization enthalpy from thermochemical formation enthalpies).", "Measured: density 3.87 g/cm³ (TiO2-R (ramsdellite)).", "Measured on TiO2 (phase not stated): formation enthalpy -944.7 kJ/mol (298 K).", "Measured on TiO2 (phase not stated): formation enthalpy -939.7 kJ/mol (298.15 K).", "Measured on TiO2 (anatase, I41/amd): smallest direct gap 3.5 eV.", "Measured on TiO2 (anatase, I41/amd): smallest direct gap 3.98 eV (experiment quoted from earlier work).", "Measured: volume 11.43 Å³/atom (diffraction)."], "structure": {"cell": {"a": 9.402, "b": 2.959, "c": 4.887}, "sites": [["Ti", "4c", 0.1365, 0.25, 0.0867], ["O", "4c", 0.2648, 0.25, 0.3785], ["O", "4c", 0.4736, 0.25, 0.7075]], "relaxed_in": "r²SCAN", "before_relaxation": {"source": "a measured one from the Crystallography Open Database", "space_group": "Pnma", "cell": {"a": 9.459, "b": 2.958, "c": 4.902}, "sites": [["Ti", "4c", 0.1369, 0.25, 0.0646], ["O", "4c", 0.2663, 0.25, 0.3635], ["O", "4c", 0.4724, 0.25, 0.7084]]}}, "notes_on_the_results": {"notes": ["Through its 6 O, Ti shares edges with 4 Ti, and corners with 4 Ti (Ti–O–Ti 133°).", "The crystal lies 57 meV per atom above another structure of this formula, a measured one (COD 7206075) in space group I4_1/amd. That structure has a formation energy of −3.326 eV per atom and 11.4 Å³ per atom, and is listed with 6 atoms in its primitive cell. On its own mesh of k-points, that structure's gap is 2.5 eV in r²SCAN.", "No moments survive from a start with parallel spins.", "The band gap is indirect, from Γ to a point near k = (0, 0.26, 0). The least direct gap lies at a point near k = (0, 0.2, 0). Here k is in the reciprocal axes of the conventional cell."]}, "run_times": {"relaxation_and_ground_state": ["r²SCAN single point, 2 runs (12 atoms): 12 s (270 k-points) and 13 s (64 k-points, spin-polarised) on 4 vCPUs (Intel Xeon).", "r²SCAN relaxation (12 atoms, 64 k-points, 9 steps): 18 s on 4 vCPUs (Intel Xeon 6975P-C).", "r²SCAN single point with band energies, 3 runs (12 atoms, 64 k-points): from 5 s (bands at 19 k-points) to 28 s (bands at 99 k-points) on 4 vCPUs (Intel Xeon), summing to 40 s.", "Together these used 5.5 vCPU-minutes."]}}